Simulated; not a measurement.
{"formula": "Ni3Sn2As2", "space_group": "R-3m", "property": "Mössbauer parameters", "of": {"nucleus": "119Sn"}, "method": {"name": "r²SCAN", "program": "dft", "known_error": "In our tests its isomer shifts missed 27 measured ones by 0.12 mm/s on average, and its splittings were typically a quarter off, and too large for tin(II)."}, "notes": ["The parameters are for atoms at rest. Velocities are for the γ ray of 23.87 keV. The splitting has the sign of eQVzz, for the excited level's tabulated quadrupole moment Q of −132 mb (Stone, IAEA, INDC(NDS)-0833, 2021). A site's number counts its element's sites in the structure's order.", "The isomer shift is against CaSnO₃ or SnO₂, from the density at the nucleus by a straight line that is fitted to the measured shifts of 27 sites. How well it ranks similar crystals hasn't been tested.", "Spin–orbit coupling is left out, which can move the gradients at and beside Sn. In our tests it moved some heavy elements' by next to nothing, and Bi's in Bi₂Se₃ by over half."], "values": {"sites": {"Sn1": {"isomer_shift_mm_per_s": 2.17, "quadrupole_splitting_mm_per_s": 1.52, "Vzz_1e21_V_per_m2": -18.3, "asymmetry": 0, "Vzz_axis": "along c"}, "Sn2": {"isomer_shift_mm_per_s": 2.15, "quadrupole_splitting_mm_per_s": -2.44, "Vzz_1e21_V_per_m2": 29.4, "asymmetry": 0, "Vzz_axis": "along c"}}, "mean_isomer_shift_mm_per_s": 2.16}, "structure": {"cell": {"a": 5.302, "c": 14.141}, "sites": [["Ni", "9d", 0.5, 0, 0.5], ["Sn", "3a", 0, 0, 0], ["Sn", "3b", 0, 0, 0.5], ["As", "6c", 0, 0, 0.2899]], "relaxed_in": "r²SCAN", "starting_structure": "a calculated one from the Alexandria database"}, "ground_state": {"method": "r²SCAN", "program": "dft", "energy_above_hull_meV_per_atom": 117, "magnetic_order": "none"}, "notes_on_the_results": {"notes": ["By Löwdin's projections, Sn1's valence shell holds 1.58 s and 2.50 p electrons, of which the p orbital along the axis of Vzz holds 1.04 electrons, and the two across it 0.73 each on average; Sn2's valence shell holds 1.60 s and 2.58 p electrons, of which the p orbital along the axis of Vzz holds 0.62 electrons, and the two across it 0.98 each on average. These counts move charge from anions to cations, so they compare only between sites with like neighbours, and to about 0.03 electron. In our tests such counts followed large changes of a gradient, but not always those of about 10%. In a few test crystals an s electron was worth about +3.6 mm/s of shift, and a p electron −0.4."]}, "run_times": {"this_property": ["r²SCAN single point with electric field gradients (7 atoms, 3,584 k-points): 7 s on 16 vCPUs (AMD EPYC).", "r²SCAN single point with electric field gradients (7 atoms, 12×12×12 k-mesh): 39 s on 4 vCPUs (Intel Xeon).", "r²SCAN single point (7 atoms, 800 k-points): 28 s on 4 vCPUs (Intel Xeon).", "Together these used 6.3 vCPU-minutes."]}}